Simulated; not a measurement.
{"formula": "CaAgSbTe3", "space_group": "P2_1/m", "property": "point defect", "of": {"defect": "Li on Ca's site"}, "method": {"name": "DD-RSH-CAM supercell at one k-point, with the atoms held where r²SCAN+rVV10 left them after a search in PBEsol, and corrected for its size", "program": "VASP 6.6.1, with our DFT code for the band gap and the permittivities, and pydefect 0.10.1 for the correction", "known_error": "Four deep acceptors' levels were 0.4 to 1.2 eV deeper than measured."}, "notes": ["Charges from +1 to −1 were calculated, in a supercell of 48 atoms whose images lie 11.6 Å apart. There, at one mean-value k-point, away from Γ, VASP relaxed nine defect structures with PBEsol, and then, with r²SCAN+rVV10, the best at each charge that the defect held. A relaxation stops, often at its first step in the second functional, once it is predicted to gain under 4 meV more in the first or 8 meV in the second, and that gain is counted. One that runs out of steps may have up to 50 meV left. The size correction (after Kumagai and Oba) uses a static permittivity of 28 to 100 by axis.", "Only the nearest neighbours are listed, so longer bonds may be left out.", "A shallow level's depth isn't the hybrid's own, since the model takes its mass and permittivity from the study in r²SCAN.", "The remaining notes are on the crystal's structure and ground state.", "r²SCAN+rVV10 puts Cu's and Ag's filled d levels too high, so such a compound's gap is typically 0.6 to 1.1 eV too narrow, and can close.", "With spin–orbit coupling a gap in r²SCAN+rVV10 is usually too narrow, so it needn't be nearer the real one than the gap without."], "caution": "Some of these results are doubtful; see the notes after them.", "values": {"host_band_gap_eV": 1.23, "stable_charges": [0, -1], "transition_levels": [{"charges": "0/-1", "above_valence_band_eV": 0.0, "below_conduction_band_eV": 1.23, "kind": "shallow acceptor"}]}, "structure": {"cell": {"a": 8.771, "b": 4.334, "c": 9.632, "beta": 102}, "sites": [["Ag", "2e", 0.0758, 0.25, 0.0797], ["Ca", "2e", 0.1802, 0.25, 0.7575], ["Sb", "2e", 0.6698, 0.25, 0.6532], ["Te", "2e", 0.0972, 0.25, 0.3831], ["Te", "2e", 0.5792, 0.25, 0.3379], ["Te", "2e", 0.7372, 0.25, 0.9901]], "relaxed_in": "r²SCAN+rVV10", "starting_structure": "a calculated one from the Alexandria database"}, "ground_state": {"method": "r²SCAN+rVV10", "program": "our DFT code", "energy_above_hull_meV_per_atom": 73, "magnetic_order": "none"}, "notes_on_the_results": {"notes": ["VASP then ran DD-RSH-CAM on two of the defect's structures and on the perfect cell, with the atoms held. Those are the states that were stable in r²SCAN or might become so, and the hybrid hasn't tested any other charge. The valence-band top is the perfect cell's highest level, moved by r²SCAN's step from its k-point to the true top, and the gap of 1.2 eV is DD-RSH-CAM's by our DFT code. These values leave out spin–orbit coupling, which narrows the ground state's gap by 0.22 eV. DD-RSH-CAM's share of exact exchange falls from 100% at short range to 7% at long range, which is the inverse of the crystal's electronic permittivity, and is half way between at 0.4 Å.", "As the Fermi level rises through the gap, the defect's charge goes from 0 to −1. (0/−1) is shallow: no deeper state of its hole was found, and a hydrogen-like model with a calculated band mass of 0.52 free-electron masses binds it by under 0.01 eV. No positive state was found to be stable in the gap.", "Counting from the valence-band top, the study from r²SCAN+rVV10's energies, in HSE06's gap of 1.2 eV, has (0/−1) shallow, under 0.01 eV from the valence-band top by a hydrogen-like model.", "At a charge of −1, it has 3 Ag at 2.90 to 3.25 Å and 4 Te at 3.01 to 3.16 Å, where Ca had 7 Te at 3.22 to 3.53 Å and 3 Ag at 3.41 to 3.70 Å (of which 3 Te are now 3.72 to 3.93 Å away), and lies 0.6 Å off the site.", "In DD-RSH-CAM some of the charge is in a band at a charge of 0, so that state is left out.", "These further numbers aren't settled. A state at a charge of 0 isn't counted, since some of the charge is in a band. If it is counted, then by DD-RSH-CAM's own states, at 0 and −1, (0/−1) lies 0.03 eV inside the valence band. The energy of so spread a hole depends on the cell. At its one k-point, the perfect crystal's highest filled level lies 0.26 eV below the valence-band top, and the hole gains up to 0.12 eV by exchange with itself."]}, "run_times": {"this_property": ["Our DFT code, r²SCAN DFPT permittivity and Born charges with their ground state (12 atoms, 72 k-points, 216-point k-mesh for the density and further k-points of its own for the field's response): 3.5 min on 16 vCPUs (AMD EPYC).", "Our DFT code, RPA@r²SCAN dielectric matrix at one q-point with its ground state (12 atoms, 2 k-points, 1,494 empty bands, 150 eV screening cutoff): 27 s on 16 vCPUs (AMD EPYC).", "Our DFT code, DD-RSH-CAM single point, 2 runs (12 atoms, 48 k-points): 3.8 to 4.2 min each on 16 vCPUs (Intel Xeon).", "Our DFT code, DD-RSH-CAM's screened stand-in single point with band energies (12 atoms, 48 k-points, bands at 4 k-points): 2.8 min on 16 vCPUs (AMD EPYC).", "Our DFT code, r²SCAN single point, 2 runs (12 atoms): 12 s (30 k-points) and 23 s (120 k-points) on 4 vCPUs (AMD EPYC).", "Our DFT code, r²SCAN single point with band energies (12 atoms, 72 k-points, bands at 92 k-points): 21 s on 16 vCPUs (AMD EPYC).", "Our DFT code, r²SCAN single point with band energies, 3 runs (12 atoms): from 26 s (72 k-points, bands at 21 k-points) to 33 s (70 k-points, bands at 4 k-points) on 4 vCPUs, summing to 88 s.", "Our DFT code, HSE06 single point with band energies (12 atoms, 48 k-points, bands at 4 k-points): 3.1 min on 16 vCPUs (AMD EPYC).", "Our DFT code, HSE06 single point (12 atoms, 48 k-points): 1.9 min on 16 vCPUs (AMD EPYC).", "Our DFT code, r²SCAN DFPT Γ-point phonons, permittivity and Born charges with their ground state (12 atoms, 72 k-points, 216-point k-mesh for the density and further k-points of its own for the field's response): 8.4 min on 16 vCPUs (Intel Xeon).", "pydefect, finite-size charge corrections, 8 runs: 2 to 3 s each on 4 vCPUs, summing to 18 s.", "Its runs, timed or not, include those on the perfect crystal, and the semilocal search for the defect's structures."]}}